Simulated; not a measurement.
{"formula": "Tl2ZrBr5F", "space_group": "I4mm", "property": "refractive index and optical absorption", "method": {"name": "r²SCAN+rVV10 by independent particles, moved to HSE06's gap, without excitons, local fields, phonons or spin–orbit coupling", "program": "dft", "known_error": "In our tests on 54 crystals with direct gaps over 1.2 eV, it missed the refractive index measured below the gap by 3% on average, while Abbe numbers were about a quarter too high, and absorption near the edge was often only half the measured."}, "notes": ["If p, d or f levels of Tl form a band edge, spin–orbit coupling mixes them, which can brighten a weak or forbidden transition, though not one that parity forbids.", "The onsets share the error of HSE06's gap. In our tests on 150 semiconductors to which it gave 1 to 4 eV, HSE06 missed the measured gap by 0.3 eV on average, and was up to about 1 eV too narrow in ionic ones.", "In our tests on five halides of Tl or Pb, HSE06's gap with the coupling was 0.4 to 1.0 eV narrower than the measured one.", "The remaining notes are on the crystal's structure and ground state.", "The gap of a halide in r²SCAN+rVV10 is typically 25 to 35% too narrow, by our tests."], "caution": "Some of these results are doubtful; see the notes after them.", "structure": {"cell": {"a": 7.48, "c": 9.688}, "sites": [["Tl", "4b", 0, 0.5, 0], ["Zr", "2a", 0, 0, 0.2559], ["Br", "2a", 0, 0, 0.9859], ["Br", "8c", 0.2494, 0.2494, 0.2464], ["F", "2a", 0, 0, 0.456]], "relaxed_in": "r²SCAN+rVV10", "starting_structure": "a calculated one from the Alexandria database"}, "values": {"refractive_index_at_long_wavelengths": 2.08, "electronic_permittivity": 4.31, "refractive_index_at_589_nm": 2.16, "refractive_index_at_589_nm_by_polarisation": {"across c": 2.17, "along c": 2.14}, "birefringence_at_long_wavelengths": 0.028, "birefringence_at_589_nm": 0.033, "abbe_number": 17, "onset_of_direct_absorption_at_1_per_μm_eV": 3.95, "onset_above_band_gap_eV": 0.57, "onset_of_direct_absorption_at_10_per_μm_eV": 4.21, "direct_absorption_at_589_nm_per_μm": 0, "efficiency_of_an_ideal_solar_cell_0.5_μm_thick_by_direct_absorption_percent": 0.2}, "ground_state": {"method": "r²SCAN+rVV10", "program": "dft", "energy_above_hull_meV_per_atom": 63, "magnetic_order": "none"}, "notes_on_the_results": {"notes": ["Every transition is moved up by 0.73 eV, which makes the least direct gap 3.42 eV, as in HSE06. The band gap in HSE06 is 3.38 eV, and without phonons nothing is absorbed between the two.", "The transition across r²SCAN+rVV10's least direct gap, at Γ, is weak: its Kane energy 2|p|²/m is 0.01 eV, as a mean over polarisations (0.02 across c and 0.00 along c). That is summed over the 2 transitions within about 0.03 eV of the lowest. The first transition at that point whose mean Kane energy is 1 eV or more lies 0.67 eV higher.", "Direct absorption that is under 1 per μm, but can still matter in a thick piece, begins at the least direct gap of 3.42 eV.", "The polarisations' onsets lie close together: their spread, from where one reaches 1 per μm to where all do, is 0.05 eV.", "Up to 10 eV, the mean ε₂, smoothed by 0.1 eV, has peaks of 5.5 at 4.5 eV and 6.4 at 7.0 eV.", "Spin–orbit coupling, which is left out, narrows the least direct gap by 0.13 eV, and may move the onsets by as much.", "The remaining notes are on the crystal's structure and ground state.", "The crystal's relaxation moved far from the starting structure.", "The crystal's strongest bonds, judged by their lengths, formed layers before its relaxation, and now form a three-dimensional network."]}, "run_times": {"this_property": ["HSE06 single point with band energies (9 atoms, 45 k-points, bands at 5 k-points): 23 s on 16 vCPUs (Intel Xeon).", "r²SCAN+rVV10 single point with independent-particle optics (9 atoms, 75 k-points, 93 bands, k·p interpolation between the k-points): 80 s on 4 vCPUs (Intel Xeon).", "r²SCAN+rVV10 single point with independent-particle optics (9 atoms, 75 k-points, 1 k-point for the optics, 26 empty bands): 43 s on 4 vCPUs (Intel Xeon).", "Together these used 14 vCPU-minutes."]}}